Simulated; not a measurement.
{"formula": "YVSeS3", "space_group": "P-1", "property": "band gap", "method": {"name": "HSE06, without phonons or spin–orbit coupling, but for the values that name the coupling", "program": "dft", "known_error": "We have no test on such crystals, and in our tests on other compounds of early transition metals HSE06 was usually wider than the measured gap, mostly an edge of absorption, by 0.4 to 1.0 eV."}, "notes": ["HSE06's band edges were sought on its k-mesh, at points where the ground state's bands lie at or near their edges, and where its own levels pointed to a narrower gap. So a place that symmetry doesn't fix is usually taken from those bands, and is only rough.", "Coordinates of k are in the reciprocal axes of the conventional cell."], "values": {"band_gap_eV": 1.83, "gap_type": "indirect", "valence_top_at": "near k = (0.37, 0.04, 0.28)", "conduction_bottom_at": "Γ", "least_direct_gap_eV": 1.93, "least_direct_gap_at": "near k = (0.14, 0.02, 0.2)", "band_gap_with_spin_orbit_eV": 1.83}, "structure": {"cell": {"a": 6.538, "b": 6.71, "c": 6.998, "alpha": 86.5, "beta": 91.49, "gamma": 80.67}, "sites": [["Y", "2i", 0.2044, 0.2006, 0.0601], ["V", "2i", 0.2901, 0.7622, 0.8039], ["Se", "2i", 0.4466, 0.2572, 0.3941], ["S", "2i", 0.0664, 0.0321, 0.7396], ["S", "2i", 0.1043, 0.5243, 0.7812], ["S", "2i", 0.4058, 0.7822, 0.0906]], "relaxed_in": "r²SCAN+rVV10", "starting_structure": "a calculated one from the Open Quantum Materials Database"}, "ground_state": {"method": "r²SCAN+rVV10", "program": "dft", "energy_above_hull_meV_per_atom": 132, "band_gap_eV": 1.16, "magnetic_order": "none"}, "notes_on_the_results": {"notes": ["Spin–orbit coupling doesn't change the gap in r²SCAN on this structure, and so is taken not to change HSE06's."]}, "run_times": {"this_property": ["HSE06 single point with band energies (12 atoms, 48 k-points, bands at 7 k-points): 32 s on 16 vCPUs (AMD EPYC).", "r²SCAN single point (12 atoms, 36 k-points): 12 s on 4 vCPUs (AMD EPYC).", "r²SCAN single point (12 atoms, 144 k-points): 11 s on 16 vCPUs (AMD EPYC).", "r²SCAN single point with band energies, 2 runs (12 atoms, 36 k-points): 7 s (bands at 125 k-points) and 8 s (bands at 46 k-points) on 16 vCPUs (AMD EPYC).", "r²SCAN single point with band energies (12 atoms, 36 k-points, bands at 15 k-points): 14 s on 4 vCPUs (AMD EPYC).", "r²SCAN+SOC single point with band energies (12 atoms, 36 k-points, with a search for the band edges over many further k-points): 15 s on 16 vCPUs (AMD EPYC).", "Together these used 21 vCPU-minutes.", "Of these, the runs added for a study of the band edges with spin–orbit coupling (methods run: r²SCAN, r²SCAN+SOC) used 13 vCPU-minutes.", "A calculation may also rest on runs that weren't added for it."]}}